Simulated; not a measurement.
{"step": "TiBr4* → TiBr3* + Br*", "covered_by": "CH3*, 12 in the cell, or 8.8 a nm²", "face": "C54-TiSi₂(111)", "about": "Part of a network of reactions for the thermal atomic layer deposition of TiSi2 on itself. The slab was cut from the crystal at rev-vdW-DF2's lattice (a = 4.805, b = 8.267, c = 8.541 Å), and is 6.9 Å thick, with its lowest 42% of atoms held and Si outermost. In rev-vdW-DF2 it had the lowest surface energy of 26 endings of 9 low-index faces that aren't polar, each in its smallest cell, at chemical potentials midway between those of the film's equilibria with its two neighbouring solids. In rev-vdW-DF2's tests of this slab with Cl, CO and an adatom, a finer k-mesh than the energies' moved an energy of adsorption by up to 0.01 eV (1.1%), a wider cell (where the site was the same) by 0.006 eV (0.5%), and more held layers by 0.04 eV (3.5%), where the percentages are of those energies' mean size. The film is taken to be this form of the crystal, though it may grow in another, or be amorphous.", "method": "Plane-wave PAW DFT in our DFT code. rev-vdW-DF2 made the structures and vibrations, from starts that learned potentials proposed, and r²SCAN+rVV10, optB88-vdW and RPBE are single points on those structures. optB88-vdW is close kin to rev-vdW-DF2, so their agreement shows little. RPBE has no dispersion, so it binds large fragments too weakly, to the slab and to each other. A star marks what is adsorbed. Energies are electronic, with no zero-point energy unless they say so. PET-MAD ran with D3 dispersion. The slab is Ti24Si48, with its lowest 30 atoms held, in a cell of 1.36 nm² by 27.5 Å, with a dipole correction. Its k-mesh is 2×2 shifted for structures and 3×3 for energies, which are extrapolated from a Gaussian smearing of 0.2 eV. Each energy had a search for lower electronic states. rev-vdW-DF2's also tested for a magnet, and the other methods have spin only where it found one. In a bond or a structure the slab's atoms are marked (s) and the layer's (l), and z is from the slab's highest atom under the layer alone. Atoms count as bonded within 1.22 times the sum of their covalent radii plus 0.1 Å, and hollows of different stacking aren't told apart. Wavenumbers are with the slab held still, so by the reduced mass the stretch of a bond to one of its atoms is too low, by up to about half where that atom is much the lighter. The layer is held still too, so the stretch of a heavy atom's bond to one of its light atoms can be several times too low. The layer's copies are spectators, and whatever the equation names is added to them. Every structure has that same count, which stay whole on the slab but are arranged anew, and its energy is taken against the layer alone, as its own search arranged it, which needn't be the lowest way. What is added can squeeze the spectators into the rest of a small cell, which can cost more than on a wide face at this coverage. Only a metal atom that is added, bare or in a complex, may bond to spectators, and not if one of its ligands is their like. Any other bond to one counts as another species, and so as another step. Whether such a layer would form, or last at a process's temperature, isn't tested here. Each reactant and product is at its lowest found, in a cell of its own with the whole layer. But TiBr4* was sought by landing the free molecule, so a lower form may lie behind a barrier. A path may pass through such a form, and the values still count from the given one.", "the_layer_alone_in_rev-vdW-DF2": {"copies_by_their_bonds": {"C to 1 Si": 8, "C to 1 Si and 1 Ti; H to 1 Ti": 4}, "it_rebuilds_the_face": "It moves atoms of the slab by up to about 1.4 Å."}, "search": "The learned potential PET-MAD began 18 scans and 40 guesses with the bonds half made, tried tops in 80 further arrangements of the spectators, and refined the lowest. DFT tried 3 of its lowest paths, and a lower one may exist. Moves between sites, of the spectators too, are taken to be faster than the step.", "known_errors": ["Against 15 barriers of small molecules on Ru, Rh, Ir and NiAl, derived from measurements (three are those of functionals that match molecular beams, one of them RPBE), the mean absolute error was 0.41 eV (46% of the mean size) in rev-vdW-DF2, 0.50 (55%) in r²SCAN+rVV10, 0.35 (39%) in optB88-vdW and 0.16 (18%) in RPBE. On average rev-vdW-DF2 put the 7 from the gas 0.56 eV (77%) too low, the 5 splittings on the surface 0.29 eV (31%) too low and the 3 recombinations 0.28 eV (22%) too high. In rev-vdW-DF2, 29 differences between them of over 0.2 eV (0.87 on average) were 58% off, and 86% had the right sign. So rev-vdW-DF2 missed our pass mark (0.2 eV and 25%, with differences under 50% off and 85% right in sign). RPBE met it. Trends between faces are barely tested. No measured case had a halogen, a precursor or a large ligand, or was on Mo or a silicide.", "In all 26 whole reactions that were checked against tabulated enthalpies (of metal halides, carbonyls and RuO₄), all four methods put the way from the gaseous precursor to the film too far uphill, by a mean 1.6 to 1.9 eV a molecule (47% to 57% of the mean size). Their spread doesn't show this error, and how it's shared among the steps is unknown.", "That check is of clean faces. Among spectators only two values were checked, water's binding among O on Ru and CO's barrier to burning among O on Rh (with 0.44 of a layer, against the measured 0.5), and the mean absolute error was 0.18 eV (20% of the mean size) in rev-vdW-DF2, 0.33 (37%) in r²SCAN+rVV10, 0.18 (21%) in optB88-vdW and 0.27 (30%) in RPBE. These are too few for a pass.", "A lower arrangement may exist. A fragment that is no step's reactant has seldom had such a start.", "Of 161 random states and tops on covered faces, a search twice as long from another seed found one lower by over 0.1 eV for 29 (18%), by 1.12 eV at most, and only a higher one for 25. It found one for 1 of the 2 that had none.", "In 14 random cases with no spin in the narrower cells, VASP's r²SCAN+rVV10 gave the saddles' heights over their two ends within 0.008 eV of this program's on average (1.0% of their mean size), and 0.04 eV at worst."], "outcome": "The top is a saddle that was converged on DFT's forces, with a negative curvature along its mode. DFT relaxations from its two sides gave the structures before and after it. Those could stop at 0.05 eV/Å, so either may be a shelf and no true minimum.", "top_above_the_reactants_eV": {"covered": {"rev-vdW-DF2": 1.5, "r²SCAN+rVV10": 1.41, "optB88-vdW": 1.56, "RPBE": 2.38, "range": "0.97 eV, 57% of their mean size (0.15 eV without RPBE)"}, "clean": {"rev-vdW-DF2": 0.22, "r²SCAN+rVV10": 0.26, "optB88-vdW": 0.23, "RPBE": 0.14}}, "top_above_the_free_molecule_eV": {"covered": {"rev-vdW-DF2": 0.98, "r²SCAN+rVV10": 0.81, "optB88-vdW": 0.88, "RPBE": 2.49, "range": "1.68 eV, 130% of their mean size (0.17 eV without RPBE)", "signs": "agree"}, "clean": {"rev-vdW-DF2": -0.77, "r²SCAN+rVV10": -0.71, "optB88-vdW": -0.75, "RPBE": 0.68}}, "rise_of_the_top_from_the_clean_face_eV": {"rev-vdW-DF2": 1.75, "r²SCAN+rVV10": 1.52, "optB88-vdW": 1.63, "RPBE": 1.81, "range": "0.29 eV, 17% of their mean size (0.23 eV without RPBE)", "signs": "agree"}, "rates": {"about": "By transition-state theory, at kT/h over the highest in free energy of the top and the two sides, with no tunnelling, diffusion or count of equivalent paths. Where two fragments meet, a constant is per site, and is to be multiplied by both coverages. The adsorbate's atoms vibrate harmonically on a rigid slab, with imaginary modes and those under 50 cm⁻¹ raised to that, which understates the entropy of what is loosely bound. They leave out the layer's own vibrations and the entropy of its arrangements. The products apart have no energy here, so no rise to them is counted.", "°C": [200, 300, 400], "forward": {"rev-vdW-DF2_zero_point_change_to_the_top_eV": -0.01, "rev-vdW-DF2_prefactor_over_the_top_at_300_°C_per_s": "5.8e+11", "log10_rate_constant_per_s": {"rev-vdW-DF2": [-4.1, -1.3, 0.6], "r²SCAN+rVV10": [-3.2, -0.6, 1.2], "optB88-vdW": [-4.8, -1.9, 0.1], "RPBE": [-13.5, -9.1, -6.0], "range": [10.3, 8.5, 7.2], "range_without_RPBE": [1.6, 1.3, 1.1]}}, "from_the_gas": {"about": "Of an ideal gas that is trapped at every collision, and then either leaves or takes this step, on 15 sites a nm². It assumes a free way to where the path begins, which may be a ready hole in the layer, so the real chance may be orders of magnitude lower.", "collisions_per_site_and_s_at_10_Pa": [4200.0, 3800.0, 3500.0], "log10_chance_per_collision_if_the_way_in_is_free": {"rev-vdW-DF2": [-15.7, -13.7, -12.2], "r²SCAN+rVV10": [-13.9, -12.2, -11.0], "optB88-vdW": [-14.7, -12.8, -11.5], "RPBE": [-31.8, -27.0, -23.6], "range": [17.9, 14.8, 12.6], "range_without_RPBE": [1.8, 1.5, 1.2]}}}, "in_rev-vdW-DF2": {"apart": {"TiBr4*": "it lies clear of the slab"}, "along_the_path": {"before": {"eV_against_the_top_on_the_structures_mesh": -0.37, "parting_Ti1–Br2_Å": 2.41, "bonded": "Br to 1 Ti"}, "top": {"eV_against_the_top_on_the_structures_mesh": 0.0, "parting_Ti1–Br2_Å": 3.31, "bonded": "Br to 1 Si and 1 Ti; Ti to a spectator's C; Ti to a spectator's H"}, "after": {"eV_against_the_top_on_the_structures_mesh": -0.04, "parting_Ti1–Br2_Å": 4.02, "bonded": "Br to 1 Si and 1 Ti; Ti to a spectator's C"}}, "at_the_top": {"bonds_to_the_slab_Å": {"Br2–Si(s)": [2.66], "Br2–Ti(s)": [2.68]}, "own_bonds_Å": {"Ti1–Br3": 2.38, "Ti1–Br4": 2.37, "Ti1–Br5": 2.36}, "bader_charge_e": -0.47, "bader_charges_e": {"Ti1": 1.65, "Br2": -0.57, "Br3": -0.52, "Br4": -0.51, "Br5": -0.51}, "work_function_eV": {"the_layer_alone": 3.79, "with_it": 4.69}, "moment_of_the_cell_μB": 0.65, "wavenumbers_cm-1": "17i 13 33 51 53 61 63 81 106 122 130 132 276 327 351", "to_the_nearest_spectators_Å": ["Ti1–C(l) 2.38", "Ti1–H(l) 2.10", "Br2–H(l) 2.62", "Br5–H(l) 2.71"], "structure_Å": "Ti1 0.00 0.00 3.28; Br2 -0.55 2.28 0.94; Br3 1.41 -1.65 4.25; Br4 0.42 1.96 4.55; Br5 -2.25 -0.66 3.55; Ti(s) -0.75 1.58 -1.64; Si(s) 1.73 3.29 -0.01; C(l) 0.59 -0.56 1.04; H(l) 1.13 0.27 1.53; H(l) -2.89 3.27 1.59; H(l) -4.06 -0.91 1.54"}}, "notes": ["TiBr4* is bound differently on the clean face (Ti to 2 Si and 1 Ti; Br to 1 Ti (×2)), so the two faces' values are of unlike states.", "The two faces' tops are bound in unlike ways, so their difference includes a change of path.", "In RPBE the reactant lies above the free molecule at this structure, so barriers and rates from that state mean little there."], "doubts": ["Some of these results are doubtful; see the notes after them."], "notes_on_the_results": {"doubts": ["TiBr4*, with the layer, moves an atom of the slab by about 1.54 Å, so it doesn't simply lie on the face as that was cut.", "In rev-vdW-DF2 1 of 5 starts of TiBr4* on the clean face didn't stay as they were. The lowest of those became TiBr3* + Br*, 0.01 eV below the given state, which may be short-lived.", "The top, with the layer, moves an atom of the slab by about 1.7 Å, so it doesn't simply lie on the face as that was cut."]}, "run_times": ["a search for a fragment's layers with the learned potential PET-MAD (168 atoms): 6,295 s on 16 vCPUs (AMD EPYC).", "anneals by molecular dynamics, and relaxations with a learned potential, and not DFT (120 atoms): 109 s on one shared H100.", "relaxations with a learned potential, and not DFT (120 atoms): 1 s on one shared H100.", "rev-vdW-DF2 relaxation of a slab in our DFT code, 5 runs (120 atoms): 94 to 316 s each on 16 vCPUs (AMD EPYC, Intel Xeon).", "rev-vdW-DF2 single point on a slab in our DFT code, with a search for lower electronic states, 3 runs (120 atoms): 34 to 384 s each on 16 vCPUs (AMD EPYC, Intel Xeon).", "a search for a fragment's poses with the learned potential PET-MAD (77 atoms): 675 s on 16 vCPUs (AMD EPYC).", "a search for a step's saddles with the learned potential PET-MAD, 2 runs (77 to 125 atoms): 1,013 to 3,085 s each on 16 vCPUs (AMD EPYC, Intel Xeon).", "a search for a fragment's poses among spectators with the learned potential PET-MAD (125 atoms): 2,439 s on 16 vCPUs (Intel Xeon).", "rev-vdW-DF2 search for a saddle and its ends in our DFT code, with the learned potential PET-MAD choosing the steps (125 atoms): 1,859 s on 16 vCPUs (Intel Xeon).", "r²SCAN+rVV10 single point on a slab in our DFT code, with a search for lower electronic states (120 atoms): 161 s on 16 vCPUs (AMD EPYC).", "optB88-vdW single point on a slab in our DFT code, with a search for lower electronic states (120 atoms): 55 s on 16 vCPUs (AMD EPYC).", "RPBE single point on a slab in our DFT code, with a search for lower electronic states (120 atoms): 47 s on 16 vCPUs (AMD EPYC).", "rev-vdW-DF2 single point on a slab in our DFT code, with a search for lower electronic states (125 atoms): 278 s on 32 vCPUs (AMD EPYC).", "r²SCAN+rVV10 single point on a slab in our DFT code, with a search for lower electronic states (125 atoms): 489 s on 32 vCPUs (Intel Xeon).", "optB88-vdW single point on a slab in our DFT code, with a search for lower electronic states (125 atoms): 171 s on 32 vCPUs (AMD EPYC).", "RPBE single point on a slab in our DFT code, with a search for lower electronic states (125 atoms): 197 s on 32 vCPUs (AMD EPYC).", "rev-vdW-DF2 force constants of an adsorbate by finite differences in our DFT code (125 atoms): 685 s on 16 vCPUs (AMD EPYC)."]}